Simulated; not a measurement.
{"formula": "V2IrPd", "space_group": "Pmmn", "property": "Mössbauer parameters", "of": {"nucleus": "193Ir"}, "method": {"name": "r²SCAN", "program": "dft", "known_error": "These runs use the DFT code's usual PAW data, as the ground state did."}, "notes": ["The hyperfine field rests on the calculated magnetic order, leaves out its orbital and dipolar parts, which can be as large, and isn't given as a value. It has hardly been tested at this nucleus, and may be several times off.", "Spin–orbit coupling is left out, which can move the gradients at and beside Ir. In our tests it moved some heavy elements' by next to nothing, and Bi's in Bi₂Se₃ by over half.", "The gradients are those of the magnetic state, whose order, uneven filling of the orbitals or slight distortion can give a site a gradient or an asymmetry that the structure's symmetry forbids.", "The remaining notes are on the crystal's structure and ground state.", "r²SCAN can give a metal moments that are too large, or that the real one lacks, and can choose the wrong order."], "caution": "The crystal's structure or ground state is in some doubt; see the notes after the results.", "structure": {"origin_choice": 2, "cell": {"a": 4.37, "b": 5.474, "c": 4.683}, "sites": [["V", "4e", 0.25, 0.5053, 0.1793], ["Ir", "2a", 0.25, 0.25, 0.6945], ["Pd", "2b", 0.25, 0.75, 0.6726]], "relaxed_in": "r²SCAN", "starting_structure": "a calculated one from the Alexandria database"}, "values": {"sites": {"Ir": {"isomer_shift_mm_per_s": 1.56, "quadrupole_splitting_mm_per_s": 0.52, "Vzz_1e21_V_per_m2": 3.12, "asymmetry": 0.66, "Vzz_axis": "along b (towards a neighbouring Pd)", "contact_hyperfine_field_T": null}}}, "ground_state": {"method": "r²SCAN", "program": "dft", "energy_above_hull_meV_per_atom": 84, "magnetic_order": "antiferromagnetic"}, "notes_on_the_results": {"notes": ["The parameters are for atoms at rest. Velocities are for the γ ray of 73 keV. The splitting has the sign of eQVzz, for the ground level's tabulated quadrupole moment Q of +751 mb (Stone, IAEA, INDC(NDS)-0833, 2021).", "At Ir the calculation gives a contact hyperfine field of zero.", "By Löwdin's projections in the DFT code, Ir's d orbitals hold 7.99 electrons, and dxy + dx²−y² − (dxz + dyz)/2 − dz² is +0.04, with z along the axis of Vzz. These counts move charge from anions to cations, so they compare only between sites with like neighbours, and to about 0.03 electron. A positive imbalance makes Vzz more positive, but uneven p orbitals, which aren't counted, often outweigh it.", "The isomer shift is against Ir metal, from the density at the nucleus by a straight line that is fitted to the measured shifts of 7 sites. So few sites make the known error itself unsure, and five of them are complex ions, which we calculated in salts of our own choice.", "The remaining notes are on the crystal's structure and ground state.", "In its magnetic order, a distortion shifts atoms by up to 0.02 Å, which is averaged out in the structure that is given."]}, "run_times": {"this_property": ["r²SCAN single point with electric field gradients (16 atoms, 900 k-points, spin-polarised): 5.1 min on 16 vCPUs (Intel Xeon).", "r²SCAN single point with electric field gradients on a coarser k-mesh as a check (16 atoms, 448 k-points, spin-polarised): 2.4 min on 16 vCPUs (Intel Xeon).", "r²SCAN single point (16 atoms, 432 k-points, spin-polarised): 82 s on 16 vCPUs (Intel Xeon).", "Together these used 2.4 vCPU-hours."]}}